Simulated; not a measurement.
{"formula": "BaYF6", "space_group": "P-1", "property": "electric field gradients and quadrupole couplings", "method": {"name": "r²SCAN", "program": "dft", "known_error": "In our tests on 74 crystals, 83 quadrupole couplings of various elements lay typically 10% from the measured ones, and within 25% four times in five, though small ones can be far off."}, "notes": ["The gradients are for atoms at rest. Vzz is the tensor's principal value of largest size. A coupling is the size of eQVzz/h, for the isotope's tabulated quadrupole moment Q (Stone, IAEA, INDC(NDS)-0833, 2021). A site's number counts its element's sites in the structure's order.", "The remaining notes are on the crystal's structure and ground state.", "DFT overbinds the F₃⁻ ion. In our test of the free ion, F⁻ and F₂ bind by 1.03 eV in CCSD(T), but by 1.76 in r²SCAN and 1.24 in HSE06. So a crystal that holds it can seem more stable than it is, by about that difference for each ion. In our tests on three salts of Br₃⁻ and I₃⁻, which are measured from the solid halogens, r²SCAN and HSE06 differed by under 0.1 eV, against 0.6 to 0.7 for those of F₃⁻.", "The gap of a halide in r²SCAN is typically 25 to 35% too narrow, by our tests."], "caution": "Some of these results are doubtful; see the notes after them.", "values": {"sites": {"Ba1": {"Vzz_1e21_V_per_m2": 9.5, "asymmetry": 0.61, "Vzz_axis": "at 57° to its shortest bond (to F)", "isotope": "137Ba", "quadrupole_coupling_size_MHz": 54.2, "highest_NQR_line_MHz": 28.7}, "Ba2": {"Vzz_1e21_V_per_m2": -9.04, "asymmetry": 0.35, "Vzz_axis": "at 23° to its shortest bond (to F)", "isotope": "137Ba", "quadrupole_coupling_size_MHz": 51.6, "highest_NQR_line_MHz": 26.3}, "Y1": {"Vzz_1e21_V_per_m2": 11.2, "asymmetry": 0.07}, "Y2": {"Vzz_1e21_V_per_m2": 7.49, "asymmetry": 0.72}, "F1": {"Vzz_1e21_V_per_m2": 5.88, "asymmetry": 0.43}, "F2": {"Vzz_1e21_V_per_m2": 6.62, "asymmetry": 0.09}, "F3": {"Vzz_1e21_V_per_m2": 2.68, "asymmetry": 0.66}, "F4": {"Vzz_1e21_V_per_m2": 38.9, "asymmetry": 0.08}, "F5": {"Vzz_1e21_V_per_m2": 4.37, "asymmetry": 0.94}, "F6": {"Vzz_1e21_V_per_m2": 55.1, "asymmetry": 0.05}, "F7": {"Vzz_1e21_V_per_m2": 16.7, "asymmetry": 0.17}, "F8": {"Vzz_1e21_V_per_m2": 5.2, "asymmetry": 0.12}, "F9": {"Vzz_1e21_V_per_m2": 2.44, "asymmetry": 0.12}, "F10": {"Vzz_1e21_V_per_m2": -3.48, "asymmetry": 0.32}, "F11": {"Vzz_1e21_V_per_m2": -3.09, "asymmetry": 0.52}, "F12": {"Vzz_1e21_V_per_m2": 1.94, "asymmetry": 0.51}, "F13": {"Vzz_1e21_V_per_m2": 2.39, "asymmetry": 0.85}}}, "structure": {"cell": {"a": 7.541, "b": 8.532, "c": 8.686, "alpha": 95.35, "beta": 118.54, "gamma": 95.43}, "sites": [["Ba", "2i", 0.2232, 0.4278, 0.242], ["Ba", "2i", 0.2551, 0.318, 0.7505], ["Y", "2i", 0.2757, 0.9029, 0.2115], ["Y", "2i", 0.3229, 0.7683, 0.7327], ["F", "1a", 0, 0, 0], ["F", "1f", 0.5, 0, 0.5], ["F", "2i", 0.0154, 0.6829, 0.1027], ["F", "2i", 0.0422, 0.1809, 0.3684], ["F", "2i", 0.0729, 0.5749, 0.6803], ["F", "2i", 0.09, 0.0014, 0.3925], ["F", "2i", 0.1584, 0.7989, 0.4337], ["F", "2i", 0.277, 0.8142, 0.9646], ["F", "2i", 0.3551, 0.5595, 0.5726], ["F", "2i", 0.3829, 0.0303, 0.7632], ["F", "2i", 0.3644, 0.1622, 0.2264], ["F", "2i", 0.4358, 0.6996, 0.2934], ["F", "2i", 0.4766, 0.386, 0.0876]], "relaxed_in": "r²SCAN", "starting_structure": "a guess, made by putting other elements into another crystal's structure, and relaxing or resizing it with learned potentials"}, "ground_state": {"method": "r²SCAN", "program": "dft", "energy_above_hull_meV_per_atom": 81, "magnetic_order": "none"}, "notes_on_the_results": {"notes": ["Where the asymmetry is near 1, Vzz's sign and axis say little.", "The remaining notes are on the crystal's structure and ground state.", "The crystal's relaxation moved far from the starting structure."]}, "run_times": {"this_property": ["r²SCAN single point with electric field gradients (32 atoms, 100 k-points): 30 s on 16 vCPUs (AMD EPYC)."]}}